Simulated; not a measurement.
{"formula": "PdSbS", "space_group": "P2_13", "property": "orbital make-up of the electronic states", "method": {"name": "r²SCAN, with Löwdin's projections of the states", "program": "our DFT code", "known_error": "In our tests on 61 crystals, our DFT code and VASP agreed within 0.05 eV on a centre and 1 point on a share nine times in ten, but another choice of orbitals often changes a share by 10 to 60% of itself, and typically moves a centre by 0.1 eV, or by 0.3 for an early metal's d and 0.7 for a metal's p."}, "notes": ["Our DFT code projects the states on free atoms' orbitals, made orthogonal by Löwdin's method, and our own script averages over energy, so counts and shares are approximate.", "A shell's centre is the mean energy of the middle 80% of its filled states, over all its element's atoms, and its marks are the means around their 10% and 90% points. Its count includes its share of the bonds, so a formally empty shell has one too.", "Energies are from the Fermi level, and states are counted down to −12 eV, or −17 for Sb 5s, Sb 5p and S 3p. A shell may have gaps between its marks, so its centre is a mean and needn't be a level. Weight in a distant band can pull a mark far out, and the centre too.", "Densities of states are of both spins, and are converged to about 5%, except beside narrow peaks and in dips. Those at the Fermi level are averaged over about 0.1 eV, so beside a steep edge they take in its tail.", "The rest of the states lies in shells that aren't named, such as most elements' outer s, or in no orbital, as between the atoms. Most metals' empty p shells aren't projected on, so their neighbours' counts and shares take in part of that weight.", "These states are calculated without spin–orbit coupling, which would split Sb 5p."], "structure": {"cell": {"a": 6.244}, "sites": [["Pd", "4a", 0.0083, 0.0083, 0.0083], ["Sb", "4a", 0.3812, 0.3812, 0.3812], ["S", "4a", 0.6114, 0.6114, 0.6114]], "relaxed_in": "r²SCAN", "starting_structure": "a calculated one from the Materials Project"}, "values": {"filled_shells": {"Pd 4d": {"electrons_per_atom": 9.1, "centre_eV": -3.58, "lower_mark_eV": -5.4, "upper_mark_eV": -2.0}, "Sb 5s": {"electrons_per_atom": 1.7, "centre_eV": -9.32, "lower_mark_eV": -11.9, "upper_mark_eV": -2.9}, "Sb 5p": {"electrons_per_atom": 2.8, "centre_eV": -3.93, "lower_mark_eV": -7.9, "upper_mark_eV": -1.4}, "S 3p": {"electrons_per_atom": 4.6, "centre_eV": -3.94, "lower_mark_eV": -6.5, "upper_mark_eV": -1.3}}, "states_at_the_fermi_level_per_eV_per_atom": 0.35, "mean_states_per_eV_per_atom_in_ranges_from_the_fermi_level": {"−1.5 to 0 eV": 0.32, "−0.3 to 0 eV": 0.63, "0 to 0.3 eV": 0.17, "0 to 1.5 eV": 0.34}, "shares_at_the_fermi_level_percent": {"Pd 4d": 37, "S 3p": 31, "Sb 5p": 17, "Sb 5s": 10, "the rest": 5}, "states_at_the_fermi_level_per_eV_per_atom_of_its_element": {"Pd 4d": 0.39, "Sb 5s": 0.1, "Sb 5p": 0.18, "S 3p": 0.33}}, "ground_state": {"method": "r²SCAN", "program": "our DFT code", "energy_above_hull_meV_per_atom": 0, "magnetic_order": "none"}, "notes_on_the_results": {"notes": ["Within 1.5 eV of the Fermi level the density of states, per eV and atom and averaged over about 0.1 eV, is highest (0.77) at +1.45 eV. Unaveraged, it is under 0.002, as in a gap or a very light band, from about −1.06 to −0.76 eV."]}, "run_times": {"this_property": ["Our DFT code, r²SCAN single point with density of states (12 atoms, 6×6×6 k-mesh, 11×11×11 k-mesh for the density of states): 25 s on 16 vCPUs (Intel Xeon)."]}}